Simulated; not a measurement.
{"formula": "BiP", "space_group": "C2/m", "property": "band gap", "method": {"name": "HSE06, without phonons or spin–orbit coupling, but for the values that name the coupling", "program": "dft", "known_error": "In our tests HSE06 closed several narrow gaps, of up to 0.3 eV, and an optical one of 0.75 eV. A zero can also be false where the real crystal has a lower symmetry."}, "caution": "The crystal's structure or ground state is in some doubt; see the notes after the results.", "structure": {"cell": {"a": 11.712, "b": 3.246, "c": 6.467, "beta": 109.99}, "sites": [["Bi", "4i", 0.0116, 0, 0.2526], ["P", "4i", 0.232, 0, 0.8769]], "relaxed_in": "r²SCAN+rVV10", "starting_structure": "a calculated one from the Alexandria database"}, "values": {"band_gap_eV": 0.0, "band_gap_with_spin_orbit_eV": 0.0}, "ground_state": {"method": "r²SCAN+rVV10", "program": "dft", "energy_above_hull_meV_per_atom": 80, "band_gap_eV": 0.0, "band_gap_with_spin_orbit_eV": 0.0, "magnetic_order": "none"}, "notes_on_the_results": {"notes": ["When HSE06 is made self-consistent with spin–orbit coupling, there is still no gap.", "The remaining notes are on the crystal's structure and ground state.", "Another structure of this formula, one built by analogy with a form of BiSb, in space group R3m, lies 18 meV per atom below the crystal.", "Spin–orbit coupling takes the ground state's density of states at the Fermi level from 0.22 to 0.28 per eV per atom."]}, "run_times": {"this_property": ["HSE06 single point with band energies (4 atoms, 144 k-points, bands at 6 k-points): 14 s on 16 vCPUs (Intel Xeon).", "r²SCAN+SOC single point with band energies (4 atoms, 225 k-points, with a search for the band edges over many further k-points): 4 s on 16 vCPUs (AMD EPYC).", "HSE06+SOC single point with band energies (4 atoms, 144 k-points, bands at 3 k-points): 38 s on 16 vCPUs (AMD EPYC).", "r²SCAN single point (4 atoms, 80 k-points): 7 s on 4 vCPUs (Intel Xeon).", "r²SCAN single point (4 atoms, 1,760 k-points): 13 s on 16 vCPUs (Intel Xeon).", "r²SCAN single point with band energies (4 atoms, 432 k-points, bands at 488 k-points): 11 s on 16 vCPUs (Intel Xeon).", "Together these used 22 vCPU-minutes."]}}